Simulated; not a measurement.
{"formula": "CoSn", "space_group": "Pnma", "property": "relaxed structure and formation energy", "method": {"name": "r²SCAN", "program": "dft", "known_error": "On alloys and other crystals with few anions or none in our tests, it missed measured formation enthalpies by 0.05 eV per atom and volumes by 1.5% on average. Its competing phases and elements may have used any of our builds. Put on one zero, their energies agreed within 0.13 meV per atom in nine of ten, but about one magnetic run in fifty ended in another state."}, "notes": ["DFT took every step of the relaxation. No distortion of lower symmetry was looked for, except any that an order of spins or orbitals brings, so the crystal may be unstable against one.", "The values with spin–orbit coupling rest on a further run, with no atom moved and the spins started along c. All the others leave it out.", "The hull is built from a list of measured and predicted phases of these elements, in the same method. Most of those were relaxed by a learned potential and then loosely by DFT, which in a few left the potential's cell as it was.", "In our tests the cohesive energies of 22 transition metals missed by 0.4 eV per atom on average, and a compound carries its elements' errors in proportion.", "The formation energy is relative to ferromagnetic fcc Co (lower in r²SCAN than its usual form) and grey Sn.", "r²SCAN puts the magnetic metals Cr, Fe and Co too low in energy beside many of their compounds, so one that has been made can seem unstable, most of all where that element is among its competing phases. In our tests, the formation energies of CoSb, Co₂P, Zr₂Co, HfCo₂, FeGe, FeSi and Cr₃Si lay about 0.1 to 0.2 eV per atom above measured ones, but those of Pt's alloys with Cr or Fe (CrPt₃, FePt, FePt₃ and Fe₃Pt) lay about as far below.", "In an intermetallic compound, boride, carbide or silicide of a transition metal, the gap in r²SCAN can be too wide as well as too narrow.", "r²SCAN can choose the wrong magnetic order, or give one to a crystal that really has none."], "structure": {"cell": {"a": 5.961, "b": 3.485, "c": 6.53}, "sites": [["Co", "4c", 0.0053, 0.25, 0.2007], ["Sn", "4c", 0.2027, 0.25, 0.5725]], "relaxed_in": "r²SCAN", "before_relaxation": {"source": "a guess, made by putting other elements into a known structure and scaling its cell", "space_group": "Pnma", "cell": {"a": 5.762, "b": 3.584, "c": 6.45}, "sites": [["Co", "4c", 0.01, 0.25, 0.192], ["Sn", "4c", 0.185, 0.25, 0.59]]}}, "values": {"formation_energy_eV_per_atom": 0.147, "energy_above_hull_meV_per_atom": 147, "cohesive_energy_eV_per_atom": 3.85, "band_gap_eV": 0.4, "gap_is_direct": false, "least_direct_gap_eV": 0.41, "density_g_per_cm3": 8.7, "volume_Å3_per_atom": 16.96, "magnetic_order": "antiferromagnetic", "kind_of_order_is_decided_in_this_method": true, "net_moment_μB_per_formula_unit": 0.0, "formation_energy_with_spin_orbit_eV_per_atom": 0.148, "band_gap_with_spin_orbit_eV": 0.39, "dimensions_of_bonding": 3, "is_polar": false, "nearest_neighbours_Å": {"Co–Sn": 2.54}, "neighbours": {"Co": "6 Sn (1 at 2.54, 4 at 2.60 and 1 at 2.70 Å) and 4 Co (2 at 3.05 and 2 at 3.15 Å)", "Sn": "6 Co (1 at 2.54, 4 at 2.60 and 1 at 2.70 Å) and 2 Sn at 3.13 Å"}, "lowest_mixture_of_other_formulas": [{"formula": "Co", "share_of_atoms": 0.5}, {"formula": "Sn", "share_of_atoms": 0.5}], "energy_above_that_mixture_meV_per_atom": 147, "lower_form_from_a_second_start": {"space_group": "P6_3/mmc", "cell": {"a": 4.076, "c": 4.806}, "sites": [["Co", "2a", 0, 0, 0], ["Sn", "2c", "1/3", "2/3", 0.25]]}}, "measured": ["Measured on CoSn (P6/mmm): band gap 0 eV (metallic, no gap).", "Measured on CoSn (P6/mmm): formation enthalpy -30.1 kJ/mol (298 K).", "Measured on CoSn (P6/mmm): formation enthalpy -7 kcal/mol (298 K)."], "notes_on_the_results": {"notes": ["Started from a learned potential's guess instead, DFT relaxes the crystal into another form, with space group P6_3/mmc and 17.28 Å³ per atom, which is 61 meV per atom lower. That form is antiferromagnetic, with moments of up to 1.27 μB within atomic spheres.", "Neighbours in that form: Co has 2 Co at 2.40 Å and 6 Sn at 2.64 Å. Sn has 6 Co at 2.64 Å and 6 Sn at 3.36 Å.", "The other values and the later notes are of the crystal, and not of that form.", "Another structure of this formula, one from the Materials Project in space group P6/mmm, lies 82 meV per atom below the crystal. That structure has a formation energy of 0.065 eV per atom and 16.6 Å³ per atom, and is listed with 6 atoms in its primitive cell. On its own mesh of k-points, that structure's gap is zero in r²SCAN. The Materials Project or the COD lists a sample in that space group.", "The band gap is indirect, from a point near k = (0, 0.27, 0) to a point near k = (0, 0.21, 0). At their nearest, the two edges' k-points lie 0.11 Å⁻¹ apart. The least direct gap lies at a point near k = (0, 0.27, 0). Here k is in the reciprocal axes of the conventional cell."]}, "run_times": {"relaxation_and_ground_state": ["The learned potential PET-OMat, first guess at the structure, which DFT may not use (8 atoms): 11 s on 4 vCPUs (AMD EPYC).", "r²SCAN single point, 25 runs (8 atoms): from 9 s (72 k-points, spin-polarised) to 37 s (300 k-points, spin-polarised) on 4 vCPUs (AMD EPYC), summing to 8.0 min.", "r²SCAN single point, 32 runs (spin-polarised): from 7 s (16 atoms, 168 k-points, light settings) to 24 s (16 atoms, 324 k-points) on 16 vCPUs (AMD EPYC), summing to 7.5 min.", "r²SCAN relaxation, 27 runs: from 7 s (8 atoms, 280 k-points, 3 steps) to 49 s (8 atoms, 300 k-points, spin-polarised, 6 steps) on 16 vCPUs (AMD EPYC), summing to 11 min.", "r²SCAN relaxation (8 atoms, 108 k-points, spin-polarised, 2 steps): 14 s on 4 vCPUs (AMD EPYC).", "r²SCAN single point, 3 runs (spin-polarised, light settings): from 23 s (16 atoms, 168 k-points) to 38 s (8 atoms, 336 k-points) on 16 vCPUs (AMD EPYC), summing to 87 s.", "r²SCAN relaxation (8 atoms, 280 k-points, spin-polarised, 6 steps): 2.2 min on 16 vCPUs (AMD EPYC).", "r²SCAN single point with band energies (8 atoms, 300 k-points, bands at 172 k-points, spin-polarised): 22 s on 16 vCPUs (AMD EPYC).", "r²SCAN single point with band energies, 2 runs (8 atoms, spin-polarised): 18 s (90 k-points, bands at 16 k-points) and 36 s (300 k-points, bands at 15 k-points) on 4 vCPUs (AMD EPYC).", "r²SCAN+SOC single point with band energies (8 atoms, 90 k-points, bands at 16 k-points): 14 s on 16 vCPUs (AMD EPYC).", "Together these used 6.6 vCPU-hours."]}}